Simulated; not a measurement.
{"formula": "Pd3AgAu12", "space_group": "P4/mmm", "property": "optical response and colour of a metal", "method": {"name": "r²SCAN", "program": "dft", "known_error": "In our tests on 21 metals, its reflectance near 633 nm missed the measured one by 4 percentage points in the median, but by 19 to 28 in copper, TiN and AuAl₂, and in an earlier test by 38 in VN."}, "notes": ["The spectrum is that of independent particles, without local fields or spin–orbit coupling. The free electrons' damping isn't calculated, but taken as 0.1 eV. The transitions between bands are smeared by 0.1 eV, and their lifetimes, which would smooth peaks and dips, are left out.", "A reflectance is a flat surface's at normal incidence, and the colour is that of its mirror reflection in daylight. They and ε are means over polarisations. The film is free-standing and has that mean ε, and the sunlight is AM1.5G. The sphere is far smaller than the wavelength, and a value for a range is a mean over photon energy.", "r²SCAN puts the filled d bands of Au too high, so any transitions from them begin too low, in a true metal by some tenths of an eV.", "The lowest plasmon is taken as the first energy at which ε₁ rises through zero with an ε₂ under 2, or under 5 if that zero is sharp."], "structure": {"cell": {"a": 4.088, "c": 16.253}, "sites": [["Pd", "1a", 0, 0, 0], ["Pd", "2g", 0, 0, 0.2483], ["Ag", "1b", 0, 0, 0.5], ["Au", "1c", 0.5, 0.5, 0], ["Au", "1d", 0.5, 0.5, 0.5], ["Au", "2h", 0.5, 0.5, 0.2481], ["Au", "4i", 0, 0.5, 0.124], ["Au", "4i", 0, 0.5, 0.3723]], "relaxed_in": "r²SCAN", "starting_structure": "a calculated one from the Alexandria database"}, "values": {"unscreened_plasma_energy_of_free_electrons_eV": 7.06, "polarisation_of_plasmon_and_onset": "none, as they are those of the mean ε", "lowest_plasmon_eV": null, "interband_onset_eV": null, "reflectance_percent": {"450 nm": 55, "550 nm": 55, "633 nm": 60, "650 nm": 62}, "permittivity_at_633_nm": {"ε1": -7.0, "ε2": 12}, "interband_ε2": {"0.5 eV": 23, "0.75 eV": 13, "1 eV": 12, "1.25 eV": 15, "1.5 eV": 14, "2 eV": 12, "3 eV": 8.5, "5 eV": 5.0}, "plasmonic_quality_−ε1/ε2_at_633_nm": 0.56, "colour_CIELAB": {"L*": 80, "a*": 3, "b*": 1, "C*": 3}, "sunlight_absorbed_by_an_opaque_piece_percent": 31, "daylight_through_a_10_nm_film_percent": 33, "width_of_hyperbolic_range_eV": 0.0, "absorption_of_a_small_sphere_in_water_um2_per_um3": {"400 to 700 nm": 23, "700 to 1350 nm": 4.9}, "mean_interband_ε2_from_800_to_2500_nm": 14}, "ground_state": {"method": "r²SCAN", "program": "dft", "energy_above_hull_meV_per_atom": 3, "magnetic_order": "none"}, "notes_on_the_results": {"notes": ["The free electrons' plasma energy is 7.06 eV (7.0 across c and 7.1 along c). The mean ε₁ first rises through zero at 5.46 eV, but with an ε₂ of 4.6 that is too damped to count as a plasmon. With such a loss a zero counts only if its width is under a fifth of its energy, and this one's width is more than that energy. The mean ε has no plasmon up to 24 eV.", "Up to 8 eV, the mean ε₂ of the transitions between bands has a local peak of 15 at 1.3 eV. It is already over 1 at 0.3 eV, the lowest energy that is looked at, so no onset is given.", "The absorption of a small sphere of it in water has no strong, clear peak between 0.5 and 5 eV, but rises to 77 μm² per μm³ by 5 eV. The sphere's plasmon needs ε₁ near −3.5 and a small ε₂.", "From 5.43 eV to 5.49 eV, ε₁ is negative for one polarisation and positive for another. But to count as hyperbolic it has to be larger in size than ε₂ in both, and no such range is 0.05 eV wide. Within that stretch it comes nearest at 5.45 eV, where ε is −0.03 + 4.7i across c and 0.03 + 4.5i along c."]}, "run_times": {"this_property": ["r²SCAN single point with independent-particle optics (16 atoms, 256 k-points, 128-point k-mesh for the optics, 249 bands, k·p interpolation between the k-points): 5.5 min on 4 vCPUs (Intel Xeon)."]}}